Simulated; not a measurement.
{"formula": "LaVSi", "space_group": "P4/nmm", "property": "relaxed structure and formation energy", "method": {"name": "r²SCAN", "program": "dft", "known_error": "On alloys and other crystals with few anions or none in our tests, it missed measured formation enthalpies by 0.05 eV per atom and volumes by 1.5% on average. Its competing phases and elements may have used any of our builds. Put on one zero, their energies agreed within 0.13 meV per atom in nine of ten, but about one magnetic run in fifty ended in another state."}, "notes": ["The hull is built from a list of measured and predicted phases of these elements, in the same method. Most of those were relaxed by a learned potential and then loosely by DFT, which in a few left the potential's cell as it was.", "In our tests the cohesive energies of 22 transition metals missed by 0.4 eV per atom on average, and a compound carries its elements' errors in proportion.", "The states at the Fermi level are averaged over about 0.1 eV.", "The formation energy is relative to double hcp La, bcc V and diamond Si.", "Our list of phases has no other structure of this formula, so none was compared."], "caution": "Some of these results are doubtful; see the notes after them.", "structure": {"origin_choice": 2, "cell": {"a": 3.926, "c": 8.496}, "sites": [["La", "2c", 0.25, 0.25, 0.3381], ["V", "2a", 0.75, 0.25, 0], ["Si", "2c", 0.25, 0.25, 0.8134]], "relaxed_in": "r²SCAN", "before_relaxation": {"source": "a guess, made by putting other elements into a known structure and scaling its cell", "space_group": "P4/nmm", "origin_choice": 2, "cell": {"a": 3.942, "c": 8.141}, "sites": [["La", "2c", 0.25, 0.25, 0.3498], ["V", "2a", 0.75, 0.25, 0], ["Si", "2c", 0.25, 0.25, 0.786]]}}, "values": {"formation_energy_eV_per_atom": -0.501, "energy_above_hull_meV_per_atom": 124, "cohesive_energy_eV_per_atom": 4.92, "band_gap_eV": 0.0, "states_at_fermi_level_per_eV_per_atom": 0.63, "unenhanced_sommerfeld_coefficient_mJ_per_K2_per_mol_of_atoms": 1.49, "density_g_per_cm3": 5.53, "volume_Å3_per_atom": 21.82, "magnetic_order": "antiferromagnetic", "kind_of_order_is_decided_in_this_method": false, "net_moment_μB_per_formula_unit": 0.0, "dimensions_of_bonding": 3, "is_polar": false, "nearest_neighbours_Å": {"V–Si": 2.52, "La–Si": 3.06}, "neighbours": {"La": "4 Si at 3.06 Å, 4 V at 3.48 Å and 8 La (4 at 3.91 and 4 at 3.93 Å)", "V": "4 Si at 2.52 Å, 4 V at 2.78 Å and 4 La at 3.48 Å", "Si": "4 V at 2.52 Å and 4 La at 3.06 Å"}, "shortest_distances_of_other_pairs_Å": {"Si–Si": 3.93}, "lowest_mixture_of_other_formulas": [{"formula": "V3Si", "space_group": "Pm-3n", "share_of_atoms": 0.444, "formation_energy_eV_per_atom": -0.509, "structure_is_from": "the Materials Project"}, {"formula": "La5Si3", "space_group": "I4/mcm", "share_of_atoms": 0.296, "formation_energy_eV_per_atom": -0.676, "structure_is_from": "the Materials Project"}, {"formula": "La4Si3", "space_group": "I-43d", "share_of_atoms": 0.259, "formation_energy_eV_per_atom": -0.762, "structure_is_by_analogy": true}], "energy_above_that_mixture_meV_per_atom": 124}, "notes_on_the_results": {"notes": ["DFT reaches this structure both by itself and after a learned potential has taken the relaxation's first steps. No distortion of lower symmetry was looked for, except any that an order of spins or orbitals brings, so the crystal may be unstable against one.", "The relaxed crystal is itself among the listed phases, one built by analogy with a form of LaMnSi.", "The magnetic order is undecided, since the lowest states are too close to rank with confidence. DFT often gives a metal weak moments that the real one lacks, so this one's may not be real.", "In its magnetic order, a distortion strains the crystal by up to 0.2%, which is averaged out in the structure that is given."]}, "run_times": {"relaxation_and_ground_state": ["The learned potential PET-OMat, first guess at the structure, which DFT may not use (6 atoms): 7 s on 4 vCPUs (Intel Xeon).", "r²SCAN single point, 10 runs: from 7 s (6 atoms, 384 k-points, light settings) to 39 s (6 atoms, 384 k-points, spin-polarised, light settings) on 4 vCPUs (AMD EPYC), summing to 3.0 min.", "r²SCAN single point, 4 runs (spin-polarised, light settings): from 12 s (12 atoms, 192 k-points) to 41 s (24 atoms, 96 k-points) on 16 vCPUs (AMD EPYC), summing to 99 s.", "r²SCAN relaxation, 4 runs (spin-polarised): from 10 s (6 atoms, 294 k-points, 5 steps) to 2.3 min (12 atoms, 384 k-points, 9 steps) on 16 vCPUs (AMD EPYC), summing to 4.4 min.", "r²SCAN relaxation (6 atoms, 128 k-points, spin-polarised, 6 steps): 28 s on 4 vCPUs (AMD EPYC).", "r²SCAN single point with band energies, 2 runs (12 atoms, 384 k-points, bands at 253 k-points, spin-polarised): 41 to 49 s each on 16 vCPUs (AMD EPYC).", "r²SCAN single point with band energies (12 atoms, 384 k-points, bands at 253 k-points, spin-polarised): 2.3 min on 16 vCPUs (AMD EPYC).", "r²SCAN single point with band energies (12 atoms, 384 k-points, bands at 253 k-points, spin-polarised): 2.5 min on 32 vCPUs (AMD EPYC).", "Together these used 4.2 vCPU-hours."]}}